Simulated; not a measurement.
{"formula": "BaV2O5", "space_group": "Pmmn", "property": "lattice thermal conductivity", "of": {"temperature_K": 300}, "method": {"name": "harmonic phonons by finite displacements in r²SCAN+U", "program": "Our DFT code for the forces and phonopy 4.13 for the interpolation, with our own scripts for the force constants and sums", "known_error": "In our tests of r²SCAN, 11 of 136 crystals with a measured structure had an imaginary mode, and in 7 crystals whose lowest mode was at 20i to 73i cm⁻¹, VASP's lay within 9 cm⁻¹ of it."}, "notes": ["Wavevectors q are in the reciprocal axes of the conventional cell.", "The remaining notes are on the crystal's structure and ground state.", "r²SCAN+U can choose the wrong magnetic order, or give one to a crystal that really has none.", "A U can give moments to a compound with one d electron that really has none, as it does the metal SrVO₃, and VO₂, whose ions really pair."], "values": {"conductivity_W_per_m_K": null}, "structure": {"origin_choice": 2, "cell": {"a": 3.852, "b": 10.876, "c": 5.546}, "sites": [["Ba", "2a", 0.25, 0.25, 0.112], ["V", "4e", 0.25, 0.5947, 0.4026], ["O", "2b", 0.25, 0.75, 0.5597], ["O", "4e", 0.25, 0.0739, 0.506], ["O", "4e", 0.25, 0.6086, 0.1066]], "relaxed_in": "r²SCAN+U (U = 1 eV on V)", "starting_structure": "a guess, made by putting other elements into another crystal's structure, and relaxing or resizing it with learned potentials"}, "ground_state": {"method": "r²SCAN+U", "program": "our DFT code", "energy_above_hull_meV_per_atom": 37, "magnetic_order": "antiferromagnetic"}, "notes_on_the_results": {"notes": ["No conductivity was calculated, since the Boltzmann equation needs every phonon to be real.", "There are imaginary modes at 1 of the 8 wavevectors that were calculated. The lowest calculated mode is 33i cm⁻¹ at q = (0, 0, 1/2). It has 56% of its kinetic energy on Ba, 22% on O and 22% on V. So the crystal would distort at 0 K, unless zero-point motion prevents it. Heat can make such a structure stable, which harmonic phonons can't show."]}, "run_times": {"this_property": ["Our DFT code, r²SCAN+U single point, 67 runs (spin-polarised): from 12 s (16 atoms, 96 k-points) to 99 s (32 atoms, 48 k-points) on 16 vCPUs (AMD EPYC), summing to 52 min.", "Our DFT code, PBEsol+U single point, 4 runs (16 atoms, spin-polarised): from 8 s (24 k-points, light settings) to 14 s (40 k-points) on 4 vCPUs (AMD EPYC), summing to 44 s.", "Our DFT code, PBEsol+U single point (16 atoms, 180 k-points, spin-polarised): 13 s on 16 vCPUs (AMD EPYC).", "Our DFT code, PBEsol+U search for the lowest filling of the orbitals, 2 runs (16 atoms, 18 k-points, spin-polarised, light settings): 8 to 9 s each on 4 vCPUs (AMD EPYC).", "Our DFT code, PBEsol+U relaxation (16 atoms, 40 k-points, spin-polarised, 6 steps): 9 s on 16 vCPUs (AMD EPYC).", "Our DFT code, PBEsol+U single point with band energies, 4 runs (16 atoms, 180 k-points, spin-polarised): from 13 s (bands at 15 k-points) to 18 s (bands at 112 k-points) on 16 vCPUs (AMD EPYC), summing to 64 s.", "Our DFT code, PBEsol+U DFPT permittivity and Born charges with their ground state (16 atoms, 64 k-points, 64-point k-mesh for the field's response in a reduced basis, spin-polarised): 2.7 min on 16 vCPUs (AMD EPYC).", "phonopy, phonon spectrum and thermal properties from given force constants (16 atoms): 4 s on 4 vCPUs (AMD EPYC).", "phonopy, phonon density of states from given force constants (16 atoms): 2 s on 4 vCPUs (AMD EPYC).", "Together these used 15 vCPU-hours."]}}